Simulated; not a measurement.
{"step": "cyclo[C(CHCH2)CCCHCH]* → cyclo[C(CHCH)CCCHCH]* + H*", "face": "NiSi₂(111)", "about": "Part of a network of reactions for the thermal atomic layer deposition of NiSi2 on itself. The slab was cut from the crystal at rev-vdW-DF2's lattice (a = 5.437 Å), and is 10.9 Å thick, with its lowest 50% of atoms held and Si outermost. In rev-vdW-DF2 it had the lowest surface energy of 18 endings of 9 low-index faces that aren't polar, each in its smallest cell, at chemical potentials midway between those of the film's equilibria with its two neighbouring solids. In rev-vdW-DF2's tests of this slab with Cl, CO and an adatom, a finer k-mesh than the energies' moved an energy of adsorption by up to 0.02 eV (2.5%), a wider cell (where the site was the same) by 0.009 eV (1.1%), and more held layers by 0.01 eV (1.2%), where the percentages are of those energies' mean size.", "method": "Plane-wave PAW DFT in our DFT code. rev-vdW-DF2 made the structures and vibrations, from starts that learned potentials proposed, and r²SCAN+rVV10, optB88-vdW and RPBE are single points on those structures. optB88-vdW is close kin to rev-vdW-DF2, so their agreement shows little, and RPBE has no dispersion, so it binds large fragments too weakly. A star marks what is adsorbed. Each fragment is alone in its cell on a clean face, where a film that grows is crowded and rough. Energies are electronic, with no zero-point energy unless they say so. The slab is Ni36Si72, with its lowest 54 atoms held, in a cell of 1.15 nm² by 27.5 Å, with a dipole correction. Its k-mesh is 2×2 shifted for structures and 3×3 shifted for energies, which are extrapolated from a Gaussian smearing of 0.2 eV. Each energy had a search for lower electronic states. rev-vdW-DF2's also tested for a magnet, and the other methods have spin only where it found one. Wavenumbers are with the slab held still, so by the reduced mass the stretch of a bond to one of its atoms is too low, by up to about half where that atom is much the lighter. Reactants and products are each at their lowest found, and apart, from runs that aren't among those timed here. Atoms count as bonded within 1.22 times the sum of their covalent radii plus 0.1 Å, and hollows of different stacking aren't told apart.", "search": "The learned potential PET-MAD began 18 scans and 40 guesses with the bonds half made, and refined the lowest, which it also tried at 24 other places. Another learned potential climbed from 32 copies of the lowest tops. DFT tried 4 of the lowest paths, and a lower one may exist. Moves between sites and conformers are taken to be faster than the step. One calculator jumped between all these structures, which is the likely cause of any warning on its trajectory's energy.", "known_errors": ["Against 15 barriers of small molecules on Ru, Rh, Ir and NiAl, derived from measurements (three are those of functionals that match molecular beams, one of them RPBE), the mean absolute error was 0.41 eV (46% of the mean size) in rev-vdW-DF2, 0.50 (55%) in r²SCAN+rVV10, 0.35 (39%) in optB88-vdW and 0.16 (18%) in RPBE. On average rev-vdW-DF2 put the 7 from the gas 0.56 eV (77%) too low, the 5 splittings on the surface 0.29 eV (31%) too low and the 3 recombinations 0.28 eV (22%) too high. In rev-vdW-DF2, 29 differences between them of over 0.2 eV (0.87 on average) were 58% off, and 86% had the right sign. So rev-vdW-DF2 missed our pass mark (0.2 eV and 25%, with differences under 50% off and 85% right in sign). RPBE met it. Trends between faces are barely tested. No measured case had a halogen, a precursor or a large ligand, or was on Mo or a silicide.", "A random 162 steps were searched again on PET-MAD alone, about three times as hard and from another seed. In rev-vdW-DF2 its top was over 0.1 eV lower (about 14% of a typical barrier) in 24, and that much higher in 11. Only 10 of the lower ones were converged saddles that lead to the products, and those were at most 0.5 eV lower.", "As a test of the program alone, VASP made r²SCAN+rVV10 single points on the same structures for 1099 steps of smaller fragments without spin. Its barriers differed from our DFT code's by a mean 0.004 eV (0.6% of their mean size), and by at most 0.03."], "outcome": "The top is a saddle that was converged on DFT's forces, with a negative curvature along its mode. DFT relaxations from its two sides gave the structures before and after it. Those could stop at 0.05 eV/Å, so either may be a shelf and no true minimum.", "top_above_the_reactants_eV": {"rev-vdW-DF2": 1.24, "r²SCAN+rVV10": 1.34, "optB88-vdW": 1.22, "RPBE": 1.11, "range": "0.23 eV, 19% of their mean size (0.12 eV without RPBE)"}, "reaction_energy_eV": {"rev-vdW-DF2": 0.24, "r²SCAN+rVV10": 0.19, "optB88-vdW": 0.15, "RPBE": 0.07, "range": "0.17 eV, 105% of their mean size (0.09 eV without RPBE)", "signs": "agree"}, "rates": {"about": "By transition-state theory, at kT/h over the highest in free energy of the top and the two sides, with no tunnelling, diffusion or count of equivalent paths. Where two fragments meet, a constant is per site, and is to be multiplied by both coverages. The adsorbate's atoms vibrate harmonically on a rigid slab, with imaginary modes and those under 50 cm⁻¹ raised to that, which understates the entropy of what is loosely bound.", "°C": [200, 300, 400], "forward": {"rev-vdW-DF2_zero_point_change_to_the_top_eV": -0.2, "rev-vdW-DF2_prefactor_over_the_top_at_300_°C_per_s": "2.2e+13", "log10_rate_constant_per_s": {"rev-vdW-DF2": [2.1, 4.2, 5.6], "r²SCAN+rVV10": [1.1, 3.3, 4.9], "optB88-vdW": [2.4, 4.4, 5.8], "RPBE": [3.6, 5.3, 6.6], "range": [2.5, 2.0, 1.7], "range_without_RPBE": [1.3, 1.1, 0.9]}}, "backward": {"rev-vdW-DF2_zero_point_change_to_the_top_eV": -0.08, "rev-vdW-DF2_prefactor_over_the_top_at_300_°C_per_s": "7.3e+12", "log10_rate_constant_per_s": {"rev-vdW-DF2": [3.0, 4.8, 6.0], "r²SCAN+rVV10": [1.5, 3.5, 4.9], "optB88-vdW": [2.3, 4.2, 5.5], "RPBE": [2.7, 4.5, 5.8], "range": [1.5, 1.3, 1.1], "range_without_RPBE": [1.5, 1.3, 1.1]}}}, "in_rev-vdW-DF2": {"apart": {"cyclo[C(CHCH2)CCCHCH]*": "C to 1 Si (×2); C to 1 Ni and 1 Si (×2)", "cyclo[C(CHCH)CCCHCH]*": "C to 1 Si (×3); C to 1 Ni and 1 Si", "H*": "H to 1 Si"}, "along_the_path": {"before": {"eV_against_the_top_on_the_structures_mesh": -1.15, "parting_C1–H2_Å": 1.1, "bonded": "C to 1 Si; C to 1 Ni and 1 Si (×2)"}, "top": {"eV_against_the_top_on_the_structures_mesh": 0.0, "parting_C1–H2_Å": 1.64, "bonded": "C to 1 Si (×2); H to 1 Ni; C to 1 Ni and 1 Si"}, "after": {"eV_against_the_top_on_the_structures_mesh": -0.54, "parting_C1–H2_Å": 3.01, "bonded": "C to 1 Si (×2); H to 1 Ni and 1 Si; C to 1 Ni and 1 Si"}}, "at_the_top": {"bonds_to_the_slab_Å": {"C1–Si(s)": [1.89], "H2–Ni(s)": [1.65], "C7–Si(s)": [1.88], "C7–Ni(s)": [2.15], "C8–Si(s)": [1.88]}, "own_bonds_Å": {"C1–C4": 1.39, "C4–C6": 1.43, "C6–C7": 1.49, "C7–C8": 1.47, "C8–C9": 1.42, "C6–C11": 1.43, "C9–C11": 1.39}, "bader_charge_e": -2.27, "bader_charges_e": {"C1": -0.72, "C4": 0.0, "C6": -0.06, "C7": -0.8, "C8": -0.73, "C9": -0.04, "C11": -0.04}, "work_function_eV": {"clean": 4.74, "with_it": 4.36}, "d_band_centre_of_the_bonded_atoms_when_clean_eV": -2.67, "largest_move_of_a_slab_atom_Å": 0.18, "wavenumbers_cm-1": "841i 73 138 199 232 273 309 335 383 498 524 571 599 612 712 749 782 842 871 905 948 1007 1060 1094 1126 1148 1202 1290 1314 1376 1419 1478 2982 3009 3103 3120", "structure_Å": "C1 0.00 0.00 1.85; H2 -0.29 -1.31 0.90; H3 -0.87 0.26 2.47; C4 1.16 -0.28 2.57; H5 1.11 -0.04 3.64; C6 2.42 -0.83 2.19; C7 2.79 -1.86 1.19; C8 4.21 -2.18 1.43; C9 4.65 -1.39 2.53; H10 5.67 -1.35 2.89; C11 3.58 -0.64 3.01; H12 3.61 0.03 3.87; Si(s) -0.27 0.52 0.05; Ni(s) -0.33 -1.77 -0.68; Ni(s) 3.47 -1.53 -0.82; Si(s) 1.62 -2.79 0.04; Si(s) 5.33 -2.81 0.06"}}, "run_times": ["a search for a fragment's poses with the learned potential PET-MAD (120 atoms): 1,163 s on 16 vCPUs (Intel Xeon).", "a search for a step's saddles with the learned potential PET-MAD (120 atoms): 1,508 s on 16 vCPUs (Intel Xeon).", "rev-vdW-DF2 search for a saddle and its ends in our DFT code, with the learned potential PET-MAD choosing the steps, 2 runs (120 atoms): 478 to 951 s each on 16 vCPUs (AMD EPYC).", "rev-vdW-DF2 relaxation of a slab in our DFT code (108 atoms): 33 s on 16 vCPUs (AMD EPYC).", "rev-vdW-DF2 single point on a slab in our DFT code, with a search for lower electronic states, 3 runs (108 to 120 atoms): 26 to 404 s each on 16 vCPUs (AMD EPYC, Intel Xeon).", "r²SCAN+rVV10 single point on a slab in our DFT code, with a search for lower electronic states, 2 runs (108 to 120 atoms): 128 to 169 s each on 16 vCPUs (AMD EPYC).", "optB88-vdW single point on a slab in our DFT code, with a search for lower electronic states, 2 runs (108 to 120 atoms): 47 to 200 s each on 16 vCPUs (AMD EPYC, Intel Xeon).", "RPBE single point on a slab in our DFT code, with a search for lower electronic states, 2 runs (108 to 120 atoms): 45 to 162 s each on 16 vCPUs (AMD EPYC, Intel Xeon).", "searches for saddles and their ends with a learned potential, and not DFT (120 atoms): 7 s on one shared H100.", "rev-vdW-DF2 force constants of an adsorbate by finite differences in our DFT code, 2 runs (120 atoms): 530 to 598 s each on 16 vCPUs (AMD EPYC)."]}